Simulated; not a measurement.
{"fragment": "SiHI2", "formula": "SiHI2", "covered_by": "F*, 21 in the cell, or 15.4 a nm²", "face": "C54-TiSi₂(111)", "about": "Part of a network of reactions for the thermal atomic layer deposition of TiSi2 on itself. The slab was cut from the crystal at rev-vdW-DF2's lattice (a = 4.805, b = 8.267, c = 8.541 Å), and is 6.9 Å thick, with its lowest 42% of atoms held and Si outermost. In rev-vdW-DF2 it had the lowest surface energy of 26 endings of 9 low-index faces that aren't polar, each in its smallest cell, at chemical potentials midway between those of the film's equilibria with its two neighbouring solids. In rev-vdW-DF2's tests of this slab with Cl, CO and an adatom, a finer k-mesh than the energies' moved an energy of adsorption by up to 0.01 eV (1.1%), a wider cell (where the site was the same) by 0.006 eV (0.5%), and more held layers by 0.04 eV (3.5%), where the percentages are of those energies' mean size. The film is taken to be this form of the crystal, though it may grow in another, or be amorphous.", "method": "Plane-wave PAW DFT in our DFT code. rev-vdW-DF2 made the structures and vibrations, from starts that learned potentials proposed, and r²SCAN+rVV10, optB88-vdW and RPBE are single points on those structures. optB88-vdW is close kin to rev-vdW-DF2, so their agreement shows little. RPBE has no dispersion, so it binds large fragments too weakly, to the slab and to each other. A star marks what is adsorbed. Energies are electronic, with no zero-point energy unless they say so. PET-MAD ran with D3 dispersion. The slab is Ti24Si48, with its lowest 30 atoms held, in a cell of 1.36 nm² by 25 Å, with a dipole correction. Its k-mesh is 2×2 shifted for structures and 3×3 for energies, which are extrapolated from a Gaussian smearing of 0.2 eV. Each energy had a search for lower electronic states. rev-vdW-DF2's also tested for a magnet, and the other methods have spin only where it found one. In a bond or a structure the slab's atoms are marked (s) and the layer's (l), and z is from the slab's highest atom under the layer alone. Atoms count as bonded within 1.22 times the sum of their covalent radii plus 0.1 Å, and hollows of different stacking aren't told apart. Wavenumbers are with the slab held still, so by the reduced mass the stretch of a bond to one of its atoms is too low, by up to about half where that atom is much the lighter. The layer is held still too, so the stretch of a heavy atom's bond to one of its light atoms can be several times too low. The layer's copies are spectators, and whatever the equation names is added to them. Every structure has that same count, which stay whole on the slab but are arranged anew, and its energy is taken against the layer alone, as its own search arranged it, which needn't be the lowest way. What is added can squeeze the spectators into the rest of a small cell, which can cost more than on a wide face at this coverage. Only a metal atom that is added, bare or in a complex, may bond to spectators, and not if one of its ligands is their like. Any other bond to one counts as another species, and so as another step. Whether such a layer would form, or last at a process's temperature, isn't tested here.", "the_layer_alone_in_rev-vdW-DF2": {"copies_by_their_bonds": {"F to 1 Si and 1 Ti": 11, "F to 1 Si": 9, "F to 2 Ti": 1}, "it_rebuilds_the_face": "It moves atoms of the slab by up to about 1.7 Å."}, "known_errors": ["Against 9 binding energies of H, O and small molecules on Ru, Rh and Ir, derived from measurements, the mean absolute error was 0.33 eV (29% of the mean size) in rev-vdW-DF2, 0.49 (43%) in r²SCAN+rVV10, 0.33 (29%) in optB88-vdW and 0.29 (25%) in RPBE. In rev-vdW-DF2, all of them were too strong. RPBE's error is mostly that of NH₃ and two alkanes, which it binds too weakly or not at all. In rev-vdW-DF2, 7 differences between them of over 0.2 eV (0.61 on average) were 25% off, and 100% had the right sign. So rev-vdW-DF2 missed our pass mark (0.2 eV and 25%, with differences under 50% off and 85% right in sign). Trends between faces are barely tested. No measured case had a halogen, a precursor or a large ligand, or was on Mo or a compound.", "That check is of clean faces. Among spectators only two values were checked, water's binding among O on Ru and CO's barrier to burning among O on Rh (with 0.44 of a layer, against the measured 0.5), and the mean absolute error was 0.18 eV (20% of the mean size) in rev-vdW-DF2, 0.33 (37%) in r²SCAN+rVV10, 0.18 (21%) in optB88-vdW and 0.27 (30%) in RPBE. These are too few for a pass.", "A lower arrangement may exist. A fragment that is no step's reactant has seldom had such a start.", "Of 161 random states and tops on covered faces, a search twice as long from another seed found one lower by over 0.1 eV for 29 (18%), by 1.12 eV at most, and only a higher one for 25. It found one for 1 of the 2 that had none.", "In 14 random cases with no spin in the narrower cells, VASP's r²SCAN+rVV10 gave the saddles' heights over their two ends within 0.008 eV of this program's on average (1.0% of their mean size), and 0.04 eV at worst."], "search": "The learned potential PET-MAD relaxed 124 starts, and then 96 changes to the lowest. Some were set aside, as it broke up (36 starts); a spectator rose out of contact with the slab (16 starts); one of the slab's atoms left its site (11 starts); it bonded to a spectator (6 starts). Another learned potential relaxed the lowest again. DFT relaxed 3 of the proposed structures.", "reaction": "2 HI(g) + SiH4(g) → SiHI2* + 2.5 H2(g)", "its_energy_eV": {"covered": {"r²SCAN+rVV10": -1.83, "optB88-vdW": -1.96, "RPBE": -0.76, "signs": "agree"}, "clean": {"rev-vdW-DF2": -2.48, "r²SCAN+rVV10": -2.45, "optB88-vdW": -2.49, "RPBE": -1.47}}, "rise_from_the_clean_face_eV": {"rev-vdW-DF2": 0.76, "r²SCAN+rVV10": 0.62, "optB88-vdW": 0.53, "RPBE": 0.71, "range": "0.23 eV, 35% of their mean size (0.23 eV without RPBE)", "signs": "agree"}, "in_rev-vdW-DF2": {"bonded": "Si to 1 Si", "bonded_on_the_clean_face": "I to 1 Si; Si to 1 Si and 1 Ti", "bonds_to_the_slab_Å": {"Si2–Si(s)": [2.39]}, "own_bonds_Å": {"I1–Si2": 2.45, "Si2–H3": 1.49, "Si2–I4": 2.45}, "bader_charge_e": 0.14, "bader_charges_e": {"I1": -0.43, "Si2": 1.59, "H3": -0.59, "I4": -0.43}, "work_function_eV": {"the_layer_alone": 6.35, "with_it": 6.02}, "wavenumbers_cm-1": "13 24 26 48 53 95 264 347 382 657 688 2170", "to_the_nearest_spectators_Å": ["H3–F(l) 3.08", "Si2–F(l) 3.21", "Si2–F(l) 3.21"], "structure_Å": "I1 0.00 0.00 2.63; Si2 -1.56 1.75 1.91; H3 -2.96 1.32 2.23; I4 -1.12 3.91 2.98; Si(s) -1.20 2.04 -0.43; F(l) -5.53 1.92 0.66; F(l) 0.43 1.64 -0.60; F(l) -0.85 3.70 -0.53"}, "notes_on_the_results": {"doubts": ["SiHI2*, with the layer, moves an atom of the slab by about 2.15 Å, so it doesn't simply lie on the face as that was cut."]}, "run_times": ["a search for a fragment's layers with the learned potential PET-MAD (102 atoms): 4,499 s on 16 vCPUs (AMD EPYC).", "anneals by molecular dynamics, and relaxations with a learned potential, and not DFT (93 atoms): 82 s on one shared H100.", "relaxations with a learned potential, and not DFT, 2 runs (93 to 97 atoms): 1 to 4 s each on one shared H100.", "rev-vdW-DF2 relaxation of a slab in our DFT code, 8 runs (93 to 97 atoms): 66 to 289 s each on 16 vCPUs (AMD EPYC, Intel Xeon).", "rev-vdW-DF2 single point on a slab in our DFT code, with a search for lower electronic states, 6 runs (93 to 97 atoms): 35 to 761 s each on 16 vCPUs (AMD EPYC, Intel Xeon).", "a search for a fragment's poses with the learned potential PET-MAD (76 atoms): 367 s on 16 vCPUs (AMD EPYC).", "a search for a fragment's poses among spectators with the learned potential PET-MAD (97 atoms): 1,465 s on 16 vCPUs (AMD EPYC).", "r²SCAN+rVV10 single point on a slab in our DFT code, with a search for lower electronic states, 3 runs (93 to 97 atoms): 189 to 376 s each on 16 vCPUs (AMD EPYC, Intel Xeon).", "optB88-vdW single point on a slab in our DFT code, with a search for lower electronic states, 3 runs (93 to 97 atoms): 48 to 86 s each on 16 vCPUs (AMD EPYC).", "RPBE single point on a slab in our DFT code, with a search for lower electronic states, 3 runs (93 to 97 atoms): 36 to 82 s each on 16 vCPUs (AMD EPYC, Intel Xeon).", "rev-vdW-DF2 force constants of an adsorbate by finite differences in our DFT code (97 atoms): 450 s on 16 vCPUs (AMD EPYC)."]}